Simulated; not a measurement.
{"what": "The passage of one Sc atom through graphene with a six-atom hole (one ring).", "series": ["Metals through graphene with a six-atom hole (one ring) (the metal changes)", "Sc through openings in graphene (the opening changes)", "Sc through sheets with a six-atom hole (one ring) (the sheet changes)"], "method": "Plane-wave PAW DFT in our DFT code, with a smooth cutoff about 390 eV, Gaussian smearing of 0.05 eV, a dipole correction and a search for lower electronic states at each minimum and top. Structures, and every value that names no other method, are from r²SCAN+rVV10 on a shifted 2×2 k-mesh, at its own lattice constant. The values of HSE06+rVV10, rev-vdW-DF2, RPBE are single points at those structures, and not their own minima or saddles. HSE06's rVV10 has our DFT code's own fitted damping. RPBE has no dispersion. Each value under energies includes the change that r²SCAN+rVV10 gave on a shifted 4×4 k-mesh. The periodic cell is neutral, with one guest, and the sheet free-standing, with no substrate, metal film or field. Energies are static, with no zero-point or thermal terms, and with collinear spin and no spin–orbit coupling.", "search": "The learned potential PET-MAD-S 1.6 proposed the structures: it dropped the atom on up to ten spots of each face (or of one, where they're alike) and put it at 16 random places in the sheet, all within 3.4 Å of the defect's middle. The minima and tops given here were then relaxed in r²SCAN+rVV10, with every atom free and the cell fixed, the tops by a climbing elastic band. The atom was also dropped into the widest channel in r²SCAN+rVV10 itself. The path is the lowest over all those hops, which may be joined through copies by symmetry. Hops that looked far lower than the highest weren't climbed. No path was tried on which the atom stays behind in place of one of the sheet's, so a lower route may exist.", "lab_check": "The barriers are unchecked, as we found no measured one for a metal's passage through a known opening. Against related measurements, mostly on supported sheets or bulk crystals, r²SCAN+rVV10 missed two of our marks. Taking a top under the free atom's energy plus 0.3 eV as passable, it gave 4 of 5 reported outcomes (3 of them inferred with DFT's help), but not the only one that was blocked, Au at bilayer silica. For K on graphene it gave a binding 46% (0.46 eV) stronger, and a height just over 7% lower, than those on graphite, against marks of 25% and 7%. It met our marks on 6 bond lengths in graphene's holes (1.2% off on average; 4 are EXAFS fits of N-doped carbon powders) and on adatoms' sites and magnetism (5 of 6 right, but not Co's site).", "known_errors": "The search can miss a lower path or minimum. A second one, with other random starts and twice the effort, moved 5 of 58 random cases' barriers by over 0.1 eV: one down by 0.4 eV (53%), and four up by 8 to 14%. Another learned potential led DFT to a barrier over 0.1 eV lower in 2 of 27 (by 4 to 5%), and to such a deeper minimum in 1 of 28 (by 7% of its binding). Cells about twice as large moved 10 barriers by 0.05 eV on average (1.5% of their mean, but 45% of the smallest), and their binding energies by up to 7%, though the cases that depend most on the k-mesh weren't among them. In 4 cases VASP, on the same structures, differed by up to 0.02 eV in the barrier (at most 8%) and up to 0.13 eV in the binding energy (29% of that one).", "definitions": "A minimum counts if the guest has pulled none of the sheet's atoms from its place and lies within 4.2 Å of the defect's axis, or else only where no other was found. A landing is the lowest such one that an atom dropped from that side relaxed into, which can lie within the sheet, or at which the proposed paths stopped at over 0.5 Å from the middle on that side, if the way from there has the same top. A barrier is the path's top over that landing, so it leaves out the energy to get away again afterwards. The binding energy is the free atom's and the empty sheet's, less that of the deepest minimum that counts, which needn't lie on the path. A height is over the sheet's middle plane, as that lies about the atom. The solid metal is hcp Sc.", "empty_sheet": {"cell": "C66", "unstrained_lattice_constant_A": 2.455, "faces_are_alike": true, "widest_straight_channel_radius_to_the_nuclei_A": 2.92, "buckling_A": 0.0, "cell_moment_muB": {"r²SCAN+rVV10": 0.0, "HSE06+rVV10": 0.0, "rev-vdW-DF2": 0.0, "RPBE": 0.0}, "work_function_of_the_upper_face_eV": 4.36, "about": "This is the lowest form that was found from starts near the plain cut. One whose atoms have hopped to other sites could be lower.", "largest_move_as_the_opening_relaxed_A": 0.09}, "free_atom_moment_muB": {"r²SCAN+rVV10": 1.0, "HSE06+rVV10": 1.0, "rev-vdW-DF2": 1.0, "RPBE": 1.0}, "outcome": "From above the atom relaxes as far as it does from below, so no barrier was found on the way in. What holds it back is the depth of its minimum. In r²SCAN+rVV10 the opening holds the atom 7.3 eV more tightly than the perfect sheet does, so getting away costs more than passing.", "energies": {"barrier_from_above_eV": {"r²SCAN+rVV10": 0.0}, "binding_energy_eV": {"r²SCAN+rVV10": 8.85, "HSE06+rVV10": 8.88, "rev-vdW-DF2": 9.55, "RPBE": 8.93}, "deepest_minimum_over_the_solid_metal_eV": {"r²SCAN+rVV10": -4.65}, "deepest_minimum_over_an_adatom_on_the_perfect_sheet_eV": {"r²SCAN+rVV10": -7.29, "HSE06+rVV10": -7.68, "rev-vdW-DF2": -8.0, "RPBE": -8.08}}, "agreement": {"binding_energy": "The 4 functionals span 0.70 eV (8% of r²SCAN+rVV10's value), and agree on the sign."}, "landing_from_above": {"height_A": -0.0, "nearest_neighbours_A": {"C": [2.28, 2.3]}, "guest_hirshfeld_moment_muB": 0.0, "guest_bader_charge_e": 1.89, "largest_move_of_a_sheet_atom_A": 0.19, "cell_moment_muB": {"r²SCAN+rVV10": 0.01, "HSE06+rVV10": 0.0, "rev-vdW-DF2": 0.02, "RPBE": 0.02}, "work_function_of_the_upper_face_eV": 4.83}, "structures": {"about": "Cartesian positions in Å, from r²SCAN+rVV10, of the guest and of 24 of the sheet's atoms about its way.", "cell": [[14.728, 0.0, 0.0], [-7.364, 12.755, 0.0], [0.0, 0.0, 14.0]], "empty": ["C -1.22 3.55 0.00", "C 0.00 2.92 0.00", "C -1.23 4.97 0.00", "C 2.46 -2.83 0.00", "C 2.53 -1.46 0.00", "C 2.53 1.46 0.00", "C 3.68 0.71 0.00", "C 1.22 3.55 0.00", "C 2.46 2.83 0.00", "C 1.23 4.97 0.00", "C 3.68 -0.71 0.00", "C 3.69 3.55 0.00", "C -4.92 -1.42 0.00", "C -4.92 1.42 0.00", "C -3.68 0.71 0.00", "C -2.46 -2.83 0.00", "C -1.22 -3.55 0.00", "C -3.68 -0.71 0.00", "C -2.53 -1.46 0.00", "C -2.53 1.46 0.00", "C -3.69 3.55 0.00", "C -2.46 2.83 0.00", "C 0.00 -2.92 0.00", "C 1.22 -3.55 0.00"], "landing_from_above": ["Sc -0.30 0.51 0.00", "C -1.22 3.55 0.00", "C -0.04 2.79 0.00", "C -1.23 4.97 0.00", "C 2.45 -2.83 0.01", "C 2.50 -1.45 0.01", "C 2.37 1.37 0.00", "C 3.63 0.72 0.00", "C 1.18 3.52 0.00", "C 2.42 2.78 -0.01", "C 1.21 4.95 0.00", "C 3.67 -0.70 0.01", "C 3.65 3.52 -0.01", "C -4.87 -1.40 0.00", "C -4.89 1.42 -0.01", "C -3.63 0.74 0.00", "C -2.44 -2.78 0.00", "C -1.22 -3.53 0.00", "C -3.62 -0.71 0.00", "C -2.37 -1.37 0.00", "C -2.40 1.43 0.00", "C -3.69 3.55 0.00", "C -2.46 2.83 0.00", "C 0.00 -2.90 0.00", "C 1.22 -3.54 0.01"]}, "run_times": ["relaxation with r²SCAN+rVV10 in our DFT code (2 atoms): 4 s on 8 vCPUs (AMD EPYC).", "starting structures, relaxed by the learned potential PET-MAD-S 1.6 (66 atoms): 50 s on 4 vCPUs (AMD EPYC).", "r²SCAN+rVV10 relaxations in our DFT code, with searches for lower electronic states, 21 runs (66 to 67 atoms): 83 to 417 s each on 16 vCPUs (AMD EPYC, AMD EPYC 9755).", "a search for resting places and paths, by the learned potential PET-MAD-S 1.6 (67 atoms): 144 s on 8 vCPUs (AMD EPYC).", "single points in our DFT code, with searches for lower electronic states, by r²SCAN+rVV10, rev-vdW-DF2, RPBE, 3 runs (1 to 67 atoms): 55 to 472 s each on 16 vCPUs (AMD EPYC, Intel Xeon).", "HSE06+rVV10 single point in our DFT code, started from r²SCAN+rVV10's, with searches for lower electronic states (67 atoms): 22 s on one H100.", "HSE06+rVV10 single point in our DFT code, started from r²SCAN+rVV10's, with searches for lower electronic states, 2 runs (1 to 66 atoms): 20 to 26 s each on one H200.", "r²SCAN+rVV10 relaxation of the solid metal in our DFT code (2 atoms): 44 s on 8 vCPUs (AMD EPYC)."]}